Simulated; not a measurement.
{"formula": "GaV4Se8", "space_group": "C222_1", "property": "relaxed structure and ground state", "method": {"name": "r²SCANh", "program": "dft", "in_general": "The crystal is relaxed with density functional theory in a plane-wave PAW code, using r²SCANh, a hybrid of r²SCAN with a tenth of exact exchange, with spin. DFT starts from a learned potential's guess (PET-MAD or PET-OMat) where that lies near the starting structure, and from the starting structure too where the guess goes far. A few collinear magnetic orders are tried wherever a moment survives, and the relaxation keeps the starting symmetry unless such an order lowers it. All this is at 0 K, for perfectly ordered crystals, without zero-point energy, spin–orbit coupling, a Hubbard U or long-range dispersion forces. Here r²SCAN relaxes each crystal first and searches its magnetic orders. r²SCANh then relaxes it again on a coarser k-mesh, and its energy is corrected to the usual mesh by the change that r²SCAN shows between the two. That leaves an error of about 2 meV per atom in an insulator, and up to 20 in a metal. Where both functionals give a crystal no moments and a gap of over 0.15 eV, and r²SCAN shows that the coarser mesh displaces its structure, that is corrected in the same way."}, "caution": "Some of these results are doubtful; see the notes after them.", "values": {"volume_Å3_per_atom": 21.17, "density_g_per_cm3": 5.46, "band_gap_eV": 0.95, "least_direct_gap_eV": 1.04, "magnetic_order": "ferromagnetic", "net_spin_moment_μB_per_formula_unit": 7.0, "largest_atomic_spin_moment_μB": 1.8}, "structure": {"cell": {"a": 10.222, "b": 10.379, "c": 10.377}, "sites": [["Ga", "4a", 0.246, 0, 0], ["V", "8c", 0.1431, 0.3944, 0.1077], ["V", "8c", 0.1477, 0.1185, 0.3837], ["Se", "8c", 0.1138, 0.1404, 0.133], ["Se", "8c", 0.1164, 0.3699, 0.3623], ["Se", "8c", 0.1174, 0.3706, 0.8733], ["Se", "8c", 0.121, 0.1193, 0.6219]], "relaxed_in": "r²SCANh", "starting_structure": "a measured one from the Crystallography Open Database", "before_relaxation": {"space_group": "F-43m", "cell": {"a": 10.135}, "sites": [["Ga", "4a", 0, 0, 0], ["V", "16e", 0.3966, 0.3966, 0.3966], ["Se", "16e", 0.1363, 0.1363, 0.1363], ["Se", "16e", 0.6322, 0.6322, 0.6322]]}}, "measured": ["Measured at an unlisted temperature, in space group F-43m: a = 10.135 Å (Haeuseler et al., International Journal of Inorganic Materials 3, 409, 2001; COD 1526225). The relaxed volume is 5.8% larger. The relaxed crystal is less symmetric than the measured one: its cell's shape differs by strains of up to 1.0%, and its atoms are displaced by up to 0.21 Å. The measured crystal has half as many atoms in its primitive cell."], "notes_on_the_results": {"notes": ["Relaxed GaV₄Se₈: space group C222_1, 26 atoms in the primitive cell, 21.17 Å³ per atom, 5.46 g/cm³", "The crystal began in space group F-43m with 13 atoms in the primitive cell, and lost some of that symmetry.", "Neighbours: Ga has 4 Se at 2.42 Å [GaSe₄ tetrahedron]. V1 has 6 Se at 2.42 to 2.68 Å and 3 V (1 at 3.13 and 2 at 3.16 Å) [VSe₆ octahedron, uneven bonds, angles 77 to 100°]. V2 has 6 Se at 2.41 to 2.69 Å and 2 V at 3.16 Å [VSe₆ octahedron, uneven bonds, angles 78 to 99°]. Se1 and Se2 have 1 Ga at 2.42 Å and 3 V at 2.63 to 2.69 Å. Se3 and Se4 have 3 V at 2.41 to 2.49 Å.", "Formation energy: −1.055 eV per atom, from α-Ga (space group Cmce), bcc V (space group Im-3m) and trigonal Se (space group P3_121).", "Magnetism: ferromagnetic, with a net moment of 7.00 μB per formula unit (μ₀M = 0.296 T). The moments within atomic spheres, whose radii are about 0.4 of each atom's shortest bond and so grow with it, are V1 1.69, V2 1.80, Se1 −0.09, Se2 −0.08, Se4 −0.16, Se3 −0.17 μB. r²SCAN's lowest order has no gap, so the orders were also searched in r²SCAN with a U, and its best with opposed spins was then relaxed in r²SCANh too. In r²SCANh that lies 12.1 meV per V above parallel spins. In r²SCAN itself, the best order with opposed spins lies 11.3 meV per V above parallel spins. The parallel state has little or no gap there.", "r²SCANh began from r²SCAN's result, and ran on a coarser k-mesh. r²SCAN makes this crystal a metal, unlike r²SCANh, so it can't correct the energy for that mesh, which may leave it off by a few meV per atom.", "r²SCAN had relaxed the crystal to 20.42 Å³ per atom.", "Band gap (r²SCANh): 0.95 eV, from the top of the valence bands at a point near k = (0, 0.72, 0) in the majority spin to the bottom of the conduction bands at Γ in the other. The least direct gap within one spin is 1.04 eV, at Γ. Here k is in the reciprocal axes of the conventional cell. On this structure r²SCAN has no gap."]}, "run_times": {"this_calculation": ["r²SCAN single point, 9 runs: from 10 s (13 atoms, 32 k-points, spin-polarised) to 50 s (26 atoms, 16 k-points, spin-polarised) on 4 vCPUs (AMD EPYC), summing to 4.1 min.", "r²SCAN single point, 11 runs (spin-polarised): from 15 s (13 atoms, 432 k-points) to 2.5 min (26 atoms, 192 k-points) on 16 vCPUs, summing to 10 min.", "r²SCAN relaxation, 3 runs (spin-polarised): from 16 s (13 atoms, 6×6×6 k-mesh, 6 steps) to 95 s (26 atoms, 72 k-points, 10 steps) on 16 vCPUs (AMD EPYC), summing to 2.5 min.", "r²SCAN single point (13 atoms, 5×5×5 k-mesh, spin-polarised, light settings): 49 s on 4 vCPUs (AMD EPYC).", "r²SCAN+U single point, 3 runs (13 atoms, 4×4×4 k-mesh): from 7 s (light settings) to 2.2 min (spin-polarised) on 4 vCPUs (AMD EPYC), summing to 2.8 min.", "r²SCAN+U search for the lowest filling of the orbitals, 2 runs (spin-polarised, light settings): 27 s (26 atoms, 4 k-points) and 88 s (13 atoms, 2×2×2 k-mesh) on 4 vCPUs (AMD EPYC).", "r²SCAN+U single point, 12 runs (spin-polarised): from 21 s (13 atoms, 4×4×4 k-mesh, light settings) to 55 s (13 atoms, 4×4×4 k-mesh) on 4 vCPUs (AMD EPYC), summing to 7.7 min.", "r²SCAN+U single point, 2 runs (26 atoms, spin-polarised): 50 s (108 k-points) and 2.6 min (32 k-points, light settings) on 16 vCPUs (AMD EPYC).", "r²SCANh single point (13 atoms, 32 k-points, spin-polarised): 1.8 min on 16 vCPUs (Intel Xeon).", "r²SCANh single point, 4 runs (26 atoms, spin-polarised): from 82 s (16 k-points) to 3.1 min (30 k-points) on 32 vCPUs (AMD EPYC), summing to 8.9 min.", "PBEsol+U single point, 14 runs (spin-polarised): from 7 s (13 atoms, 2×2×2 k-mesh) to 7.8 min (26 atoms, 4 k-points) on 4 vCPUs, summing to 19 min.", "PBEsol+U single point (26 atoms, 4 k-points, spin-polarised): 2.4 min on 16 vCPUs (Intel Xeon).", "PBEsol+U search for the lowest filling of the orbitals, 5 runs (spin-polarised, light settings): from 70 s (13 atoms, 2×2×2 k-mesh) to 20 min (26 atoms, 4 k-points) on 4 vCPUs, summing to 51 min.", "PBEsol+U single point, 22 runs (spin-polarised): from 6 s (13 atoms, 2×2×2 k-mesh) to 73 s (26 atoms, 4 k-points) on 4 vCPUs, summing to 8.3 min.", "r²SCANh single point (13 atoms, 32 k-points, spin-polarised): 3.7 min on 16 vCPUs (AMD EPYC).", "r²SCANh single point, 2 runs (26 atoms, 16 k-points, spin-polarised): 6.2 to 12 min each on 32 vCPUs (AMD EPYC).", "PBEsol+U single point, with its SCF unconverged (26 atoms, 4 k-points, spin-polarised): 2.0 min on 4 vCPUs (AMD EPYC).", "r²SCANh relaxation, 2 runs (26 atoms, 16 k-points, spin-polarised): 46 min (7 steps) and 1.8 h (11 steps) on 32 vCPUs (AMD EPYC).", "r²SCANh relaxation (13 atoms, 32 k-points, spin-polarised, 6 steps): 10 min on 16 vCPUs (AMD EPYC).", "r²SCANh single point, with its SCF unconverged, 4 runs (26 atoms, spin-polarised): from 2.8 min (16 k-points) to 8.4 min (30 k-points) on 32 vCPUs (AMD EPYC), summing to 20 min.", "r²SCANh relaxation (26 atoms, 16 k-points, spin-polarised, 5 steps): 4.8 min on 32 vCPUs (AMD EPYC).", "r²SCAN single point with band energies, 3 runs (26 atoms, 192 k-points, spin-polarised): from 1.7 min (bands at 14 k-points) to 7.6 min (bands at 151 k-points) on 16 vCPUs (AMD EPYC), summing to 11 min.", "r²SCANh single point with band energies (26 atoms, 30 k-points, bands at 5 k-points, spin-polarised): 4.8 min on 32 vCPUs (AMD EPYC).", "Together these used 130 vCPU-hours."]}}